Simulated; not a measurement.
{"formula": "Rb2CaCe2S6", "space_group": "C2/m", "property": "orbital make-up of the electronic states", "method": {"name": "r²SCAN+rVV10, with Löwdin's projections of the states", "program": "our DFT code", "known_error": "In our tests on 61 crystals, our DFT code and VASP agreed within 0.05 eV on a centre and 1 point on a share nine times in ten, but another choice of orbitals often changes a share by 10 to 60% of itself, and typically moves a centre by 0.1 eV, or by 0.3 for an early metal's d and 0.7 for a metal's p."}, "notes": ["Our DFT code projects the states on free atoms' orbitals, made orthogonal by Löwdin's method, and our own script averages over energy, so counts and shares are approximate.", "A shell's centre is the mean energy of the middle 80% of its filled states, over all its element's atoms, and its marks are the means around their 10% and 90% points. Its count includes its share of the bonds, so a formally empty shell has one too.", "Energies are from the valence-band top, and states are counted down to −12 eV, or −17 for Rb 4p, Ce 5d and S 3p. A shell may have gaps between its marks, so its centre is a mean and needn't be a level. Weight in a distant band can pull a mark far out, and the centre too.", "The shares of the highest filled and the lowest empty state are means over any states that are degenerate with them. Those within 0.3 eV can differ, since a flatter band nearby can outweigh that state.", "The rest of the states lies in shells that aren't named, such as most elements' outer s, or in no orbital, as between the atoms. Most metals' empty p shells aren't projected on, so their neighbours' counts and shares take in part of that weight.", "The empty d shell of Ca is projected on for the shares, and not for the counts.", "The d shells of Ca and Ce are wide enough to take in part of the neighbours' states, so their weight in the filled states can be too high.", "These states are calculated without spin–orbit coupling, which would split Ce 4f and Rb 4p.", "The remaining notes are on the crystal's structure and ground state.", "r²SCAN leaves the 4f electron of trivalent Ce at the Fermi level, which can make an insulator a metal. A partly filled 4f shell has several states in r²SCAN, and a calculation can end in one that is up to 0.1 eV per atom above the lowest.", "The gap in r²SCAN+rVV10 is typically 20 to 30% too narrow, by our tests."], "caution": "The crystal's structure or ground state is in some doubt; see the notes after the results.", "structure": {"cell": {"a": 7.063, "b": 12.294, "c": 8.006, "beta": 106.36}, "sites": [["Rb", "4g", 0, 0.1619, 0], ["Ca", "2c", 0, 0, 0.5], ["Ce", "4h", 0, 0.3343, 0.5], ["S", "4i", 0.2838, 0, 0.3108], ["S", "8j", 0.2323, 0.1747, 0.6887]], "relaxed_in": "r²SCAN+rVV10", "starting_structure": "a calculated one from the Alexandria database"}, "values": {"filled_shells": {"Rb 4p": {"electrons_per_atom": 6.0, "centre_eV": -9.7, "lower_mark_eV": -10.3, "upper_mark_eV": -9.5}, "Ce 5d": {"electrons_per_atom": 2.2, "centre_eV": null, "lower_mark_eV": null, "upper_mark_eV": -0.9}, "Ce 4f": {"electrons_per_atom": 1.0, "centre_eV": -0.42, "lower_mark_eV": -1.2, "upper_mark_eV": -0.1}, "S 3p": {"electrons_per_atom": 4.8, "centre_eV": -1.02, "lower_mark_eV": -2.0, "upper_mark_eV": -0.2}}, "shares_within_0.3_eV_of_the_valence_band_top_percent": {"S 3p": 80, "Ce 4f": 16, "Ca 3d": 1, "Ce 5d": 1, "the rest": 2}, "shares_within_0.3_eV_of_the_conduction_band_bottom_percent": {"Ce 4f": 97, "S 3p": 2, "Ce 5d": 1, "the rest": 1}, "shares_of_the_highest_filled_state_percent": {"S 3p": 86, "Ce 4f": 12, "the rest": 2}, "shares_of_the_lowest_empty_state_percent": {"Ce 4f": 100}}, "ground_state": {"method": "r²SCAN+rVV10", "program": "our DFT code", "energy_above_hull_meV_per_atom": 46, "magnetic_order": "none"}, "notes_on_the_results": {"notes": ["Part of Ce 5d lies far down, among the s bands, which pull its lower mark down to −10.9 eV, and can pull its centre too, which comes out at −2.76 eV, so neither is given as a value.", "The highest energy at which Rb 4p holds most of the states is −9.32 eV, and the next band begins 6.80 eV above that.", "The remaining notes are on the crystal's structure and ground state.", "Its Ce comes out tetravalent, with no moment, which is doubtful in a compound without N, O, F or Cl: in our tests Ce was trivalent in all 30 such compounds that had a gap and a measured structure, though most of their formulas ask for that. So the real crystal, if it exists, may have moments on Ce, and then a narrower gap or none, whatever the method's usual error."]}, "run_times": {"this_property": ["Our DFT code, r²SCAN+rVV10 single point with density of states, 2 runs (11 atoms, 100 k-points, 800-point k-mesh for the density of states): 55 to 66 s each on 16 vCPUs (Intel Xeon).", "Of these, the runs added for the analysis of the shells (methods run: r²SCAN+rVV10) used 15 vCPU-minutes.", "Of these, the runs added for the analysis of the band edges (methods run: r²SCAN+rVV10) used 18 vCPU-minutes.", "A calculation may also rest on runs that weren't added for it."]}}